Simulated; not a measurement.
{"step": "H in the O vacancy → the vacancy + H on a nearby anion, in a cell of charge +1", "site": "a vacancy of O", "place": "1.9 Å into the rutile SnO₂ from interface 1, rutile SnO₂(101) under amorphous SiO₂", "stack": "amorphous SiO₂ on rutile SnO₂(101)", "series": ["the reactions of one O vacancy (at O122, a vacancy of O) in a stack of amorphous SiO₂ on rutile SnO₂(101), by the reagent"], "model": "The clean cell has 270 atoms and is 12.4 × 11.1 Å in the plane. It repeats 13 Å of rutile SnO₂ and 13 Å of amorphous SiO₂, with no vacuum. The periodic stack has 13 Å of rutile SnO₂(101), at its own lattice, and 13 Å of amorphous SiO₂, with two abrupt interfaces and no hydrogen. The glass was melted and quenched between the crystal's faces, with springs to keep the crystal whole, on the learned potential NEP89, and then annealed on the learned potential PET-MAD, while a restraint kept the layers from polarising along the normal. This one was chosen from 8 that r²SCAN relaxed, by their energies, gaps, built-in fields and odd coordinations. r²SCAN aged it by keeping whichever of 210 local disturbances lowered it, and relaxed its atoms and its period. In r²SCAN its highest filled orbital is a tail state, mostly on one O atom. It is one model of many possible local structures. In HSE06 the clean stack has filled states on O up to 0.5 eV over the crystal's valence edge, which can take a hole from a defect.", "method": "Plane-wave PAW DFT in our DFT code, with waves that fade out about a cutoff of 510 eV and end at 561, the one k-point (¼, ¼, ¼) and 0.01 eV of Gaussian smearing. A model of springs sketched routes for this step, with its possible partners and the sides from which they meet. A learned potential followed those, and proposed 4 routes. The meta-GGA r²SCAN took a single point at each one's top, and relaxed the ends of each, with all atoms free in a fixed lattice. It ran a climbing-image nudged elastic band of five inner images on 2 of them, and the one with about the lowest top is given, with a preference for the named bonds and for low ends. The screened hybrid HSE06 then relaxed that route's ends and band again. The values in the double range-separated hybrid HISS are single points on HSE06's structures. A charge's periodic images are removed by this study's own solution of Komsa and Pasquarello's model for layered dielectrics. A band edge is the bulk's in the same functional, lined up by the potential in its layer. Every functional's start, top and end were solved with a search for lower electronic states. This is one step at one site of one model, and another mechanism can be lower. The energies have no vibrations, tunnelling or temperature.", "known_errors": "Against 10 measured activation energies of H₂'s reaction with dangling bonds and of the H's loss, with zero-point terms, HSE06 was 0.35 eV off on average (16% of their size). That missed our marks, but beat predicting no change between like cases. The others' mean misses were: HISS 0.36 eV (17%), r²SCAN 0.39 eV (18%). At the Si and Ge of a channel, its barriers counted from H₂ in the gas were on average 0.33 eV too low (21%), and its energies to free an H atom 0.48 eV too high (18%). Some of the measured barriers count from H₂ dissolved in the oxide, which could move that first error by 0.1 eV (6%) either way. Those are all in Si, SiGe, SiC or SiO₂, and no other material's, passivant's or step's energy was checked. In 162 cases drawn at random, a wider search from another seed found a top over 0.1 eV lower in r²SCAN for 11, by up to 1.05 eV (65% of its barrier). In 124 cases, VASP's r²SCAN barrier on the same structures differed by 0.01 eV on average (0.9%).", "notes": ["The two paths differ in whether Sn42–H271 changes, so some of the functionals' spread may come from that."], "conventions": "The reaction energy is the end's less the start's. Each is this route's own local minimum, with the reactants or the products side by side, and their lowest form can lie well under it. Atoms keep their numbers in the clean stack, but for added ones and the site's own H, which follow those, and z runs across the layers. Each near atom is given in one periodic image, so a bond may cross the cell's edge. An IAO charge is an atom's charge in our DFT code's intrinsic atomic orbitals. This thin cell's gap is wider than the bulk's, so it can hold a carrier on atoms that it would leave in a thick layer.", "bonds_in_HSE06": {"broken": ["Sn44–H271"], "formed": ["Sn42–Sn44", "O118–H271"]}, "barrier_eV": {"HSE06": 2.07, "HISS": 2.41, "r²SCAN": 1.95}, "reverse_barrier_eV": {"HSE06": 2.35, "HISS": 2.52, "r²SCAN": 2.19}, "reaction_energy_eV": {"HSE06": -0.28, "HISS": -0.11, "r²SCAN": -0.24}, "agreement_of_the_functionals": {"spread_of_the_barrier": "0.46 eV, or 22% of HSE06's barrier", "all_give_the_reaction_energy_one_sign": true}, "paths": {"HSE06": {"distance_along_it_angstrom": [0.0, 0.59, 1.21, 1.76, 2.32, 2.94, 3.45], "uncorrected_energy_eV": [0.0, 0.16, 0.98, 2.06, 0.64, -0.13, -0.27], "lengths_angstrom": {"Sn42–Sn44": [3.89, 3.85, 3.81, 3.7, 3.53, 3.28, 3.12], "Sn42–H271": [2.12, 2.15, 2.06, 2.05, 2.26, 2.6, 2.72], "Sn44–H271": [1.83, 2.02, 2.49, 2.85, 3.23, 3.64, 3.89], "O118–H271": [3.0, 2.72, 2.14, 1.47, 0.98, 0.99, 1.0]}}, "r²SCAN": {"distance_along_it_angstrom": [0.0, 0.62, 1.08, 1.75, 2.26, 2.88, 3.38], "uncorrected_energy_eV": [0.0, 0.19, 0.74, 1.94, 0.71, -0.09, -0.23], "lengths_angstrom": {"Sn42–Sn44": [3.85, 3.84, 3.81, 3.68, 3.52, 3.26, 3.15], "Sn42–H271": [2.07, 2.09, 2.03, 2.03, 2.22, 2.59, 2.72], "Sn44–H271": [1.86, 2.1, 2.45, 2.91, 3.26, 3.67, 3.9], "O118–H271": [2.98, 2.67, 2.25, 1.48, 0.99, 0.99, 1.01]}}}, "hydrogen's_vibrations_in_r²SCAN": {"moving_atoms_with_all_others_held": ["H271"], "harmonic_modes_per_cm": {"start": [632, 731, 1415], "top": ["1394i", 848, 1153], "end": [964, 1266, 2815]}, "zero_point_energy_to_add_eV": {"barrier": {"H": -0.048, "D": -0.034}, "reverse_barrier": {"H": -0.189, "D": -0.133}, "reaction_energy": {"H": 0.14, "D": 0.099}}}, "rates": {"about": "Estimates as (kT/h) exp(−barrier/kT), with any zero-point term above, and with no entropy or tunnelling. They are for atoms that already lie as at that end, so the supply of a reactant isn't in them. A barrier under 0.15 eV has none, nor has a path with no top between its ends, or an end that is held or that lies over a dip. The isotope ratio is from the harmonic partition functions of the modes above. An error of 0.1 eV is a factor of 18 at 125 °C, and of 6 at 400 °C.", "forward at 125 °C": {"log10_per_second": {"HSE06": -12.7, "HISS": -17.0, "r²SCAN": -11.2}, "spread_in_decades": 5.8, "rate_over_that_with_D_for_every_moving_H": 1.7}, "forward at 400 °C": {"log10_per_second": {"HSE06": -2.0, "HISS": -4.5, "r²SCAN": -1.1}, "spread_in_decades": 3.4, "rate_over_that_with_D_for_every_moving_H": 1.5}, "reverse at 125 °C": {"log10_per_second": {"HSE06": -14.4, "HISS": -16.6, "r²SCAN": -12.4}, "spread_in_decades": 4.2, "rate_over_that_with_D_for_every_moving_H": 4.9}, "reverse at 400 °C": {"log10_per_second": {"HSE06": -3.0, "HISS": -4.3, "r²SCAN": -1.8}, "spread_in_decades": 2.5, "rate_over_that_with_D_for_every_moving_H": 2.5}}, "electrons_in_HSE06": {"gap of rutile SnO₂, eV": 2.86, "start": {"iao_charges": {"H271": -0.24, "Sn44": 1.7, "Sn42": 1.74, "Sn33": 1.75, "O118": -0.88}, "localised orbitals over the valence edge of rutile SnO₂": [{"eV": 3.74, "spin": "both", "filling": 0.0, "largest_shares": {"Sn44": 0.17, "H271": 0.13, "Sn42": 0.08, "O227": 0.04}}]}, "top": {"iao_charges": {"H271": 0.1, "Sn44": 1.52, "Sn42": 1.65, "Sn33": 1.65, "O118": -0.81}, "localised orbitals over the valence edge of rutile SnO₂": [{"eV": 0.42, "spin": "both", "filling": 1.0, "largest_shares": {"H271": 0.22, "O118": 0.13, "Sn44": 0.1, "O115": 0.07}}, {"eV": 3.05, "spin": "both", "filling": 0.0, "largest_shares": {"Sn44": 0.3, "H271": 0.12, "O115": 0.08, "O227": 0.06}}]}, "end": {"iao_charges": {"H271": 0.37, "Sn44": 1.39, "Sn42": 1.41, "Sn33": 1.71, "O118": -0.76}, "localised orbitals over the valence edge of rutile SnO₂": [{"eV": 3.7, "spin": "both", "filling": 0.0, "largest_shares": {"Sn44": 0.18, "Sn42": 0.16, "O105": 0.05, "O141": 0.03}}]}}, "ends_in_HSE06": {"start": [{"atom": "H271", "bonds_angstrom": {"Sn44": 1.834}}, {"atom": "Sn44", "bonds_angstrom": {"H271": 1.834, "O141": 1.957, "O107": 2.0, "O115": 2.006, "O227": 2.115}}, {"atom": "Sn42", "bonds_angstrom": {"O267": 1.936, "O118": 2.022, "O105": 2.037, "O254": 2.044, "O212": 2.091}}, {"atom": "Sn33", "bonds_angstrom": {"O68": 1.96, "O107": 2.009, "O72": 2.027, "O87": 2.034, "O93": 2.059}}, {"atom": "O118", "bonds_angstrom": {"Sn42": 2.022, "Sn47": 2.039, "Sn31": 2.092}, "bond_angles_degrees": [102.5, 125.7, 129.1]}], "end": [{"atom": "H271", "bonds_angstrom": {"O118": 1.0}}, {"atom": "Sn44", "bonds_angstrom": {"O141": 2.0, "O115": 2.048, "O107": 2.053, "O227": 2.203, "Sn42": 3.117}}, {"atom": "Sn42", "bonds_angstrom": {"O267": 1.94, "O254": 2.02, "O105": 2.098, "O118": 2.265, "O212": 2.465, "Sn44": 3.117}}, {"atom": "Sn33", "bonds_angstrom": {"O68": 1.95, "O107": 1.983, "O87": 2.024, "O72": 2.044, "O93": 2.113}}, {"atom": "O118", "bonds_angstrom": {"H271": 1.0, "Sn47": 2.138, "Sn42": 2.265, "Sn31": 2.285}, "bond_angles_degrees": [94.8, 98.2, 101.9, 106.3, 124.2, 127.3]}]}, "near_atoms_in_HSE06_angstrom": {"start": {"H271": [-1.35, -0.2, 0.52], "O118": [1.21, 1.27, 0.05], "Sn42": [-0.55, 1.72, 0.94], "O93": [1.0, -1.75, -0.83], "Sn33": [-0.61, -1.15, -1.97], "O72": [0.48, 0.42, -2.63], "O105": [-0.84, 2.46, -0.93], "O267": [-0.27, 0.86, 2.66], "Sn44": [-2.28, -1.76, 0.79], "Sn31": [1.03, 2.24, -1.8], "Sn47": [2.89, 0.6, 0.99], "O227": [-0.57, -2.59, 1.72], "O107": [-1.73, -2.5, -0.99], "O204": [2.36, -1.29, 1.88], "O87": [-2.3, -0.17, -2.53], "O102": [3.42, -0.27, -0.88], "O232": [2.29, 1.3, 2.76], "O254": [-2.27, 2.51, 1.71], "O115": [-3.91, -0.88, 0.04], "Si184": [0.98, 1.09, 3.69], "O212": [-0.04, 3.55, 1.82], "Sn40": [2.89, -2.06, -1.77], "O109": [1.6, 4.05, -0.94], "O117": [4.03, 2.04, 0.12], "Si163": [-1.58, 3.74, 2.59]}, "top, those over 0.1 Å from the start": {"H271": [0.0, 0.0, 0.0], "O118": [1.07, 1.0, 0.02], "Sn42": [-0.67, 1.69, 0.95], "Sn44": [-2.16, -1.69, 0.78], "O115": [-3.83, -0.8, 0.06]}, "end, those over 0.1 Å from the start": {"H271": [1.13, 0.01, -0.4], "O118": [1.16, 0.92, 0.01], "Sn42": [-0.9, 1.28, 0.89], "Sn44": [-2.22, -1.55, 0.83], "Sn47": [2.98, 0.59, 1.07], "O212": [-0.02, 3.42, 1.73], "Si163": [-1.48, 3.67, 2.53]}}, "other_routes_in_r²SCAN": ["Its end relaxed to quite another structure.", "Its top lies 0.29 eV under the given one's, and in it Si162–O258 also breaks."], "run_times": ["r²SCAN relaxation in our DFT code (270 atoms): 78 s on 16 vCPUs (AMD EPYC).", "r²SCAN single point with a search for lower states in our DFT code, 4 runs (270 atoms): 179 to 667 s each on 16 vCPUs (AMD EPYC, Intel Xeon).", "sketches of the reaction's routes from a model of springs, 2 runs: 6 s each on 2 vCPUs (AMD EPYC).", "searches for saddles and their ends with a learned potential, and not DFT, 2 runs (270 atoms): 33 to 54 s each on one shared H100.", "r²SCAN single point in our DFT code, 14 runs (270 atoms): 48 to 189 s each on 16 vCPUs (AMD EPYC, Intel Xeon, Intel Xeon 6975P-C).", "r²SCAN relaxation of a reaction's end in our DFT code, 25 runs (270 atoms): 73 to 550 s each on 16 vCPUs (AMD EPYC, Intel Xeon).", "r²SCAN elastic band in our DFT code, 4 runs (270 atoms): 879 to 6,840 s each on 16 vCPUs (AMD EPYC, Intel Xeon, Intel Xeon 6975P-C).", "HSE06 relaxation in our DFT code (270 atoms): 419 s on 16 vCPUs (AMD EPYC).", "HSE06 single point with a search for lower states in our DFT code (270 atoms): 41 s on one H200.", "HSE06 relaxation of a reaction's end in our DFT code (270 atoms): 375 s on 16 vCPUs (AMD EPYC).", "HSE06 relaxation of a reaction's end in our DFT code (270 atoms): 18 s on one H100.", "HSE06 elastic band in our DFT code (270 atoms): 110 s on one H100.", "HSE06 single point with a search for lower states in our DFT code, 3 runs (270 atoms): 53 to 63 s each on one H100.", "HISS single point with a search for lower states in our DFT code, 3 runs (270 atoms): 60 to 85 s each on one H100.", "HISS single point with a search for lower states in our DFT code (270 atoms): 66 s on one H200.", "r²SCAN displacements of hydrogen in our DFT code, 3 runs (270 atoms): 297 to 446 s each on 16 vCPUs (Intel Xeon).", "search of the reaction's routes with the learned potential PET-MAD (270 atoms): 1,183 s on 16 vCPUs (Intel Xeon)."]}